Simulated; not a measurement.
{"material": "amorphous SiO₂/largely crystalline HfO₂ with an oxide layer of 75% In and 25% V", "family": "dipole layers between amorphous silica and largely crystalline hafnia", "design": {"dopant": "In", "codopant": "V", "share": 25}, "added_cations_1e14_per_cm2": {"In": 5.44, "V": 1.81}, "method": "Learned potentials made this structure. NEP89 quenched the two films, and PET-MAD relaxed them, and then, with every mass set to 25 u, melted the middle of the stack at 5000 K, held it at 3200 K for 4.5 ps, cooled it to 1400 K in 9 ps and then to 100 K, and relaxed it. r²SCAN at 500 eV (PAW, Γ point, dipole correction) then relaxed it for up to 12 steps, towards 0.12 eV/Å. Atoms tagged 0 stayed where the potentials put them, and those tagged 2 moved as one body. The undoped stacks' and crystalline oxides' values were calculated beforehand in the DFT code, with the same PAW files. A threshold shift is the vacuum step of a blank, which is the same stack with a layer of HfO₂, less this stack's.", "check_against_measurements": "This method missed its check: for six elements, differences between mean shifts were 0.32 V off, where 0.25 was allowed and predicting no change gives 0.44. That supports a large change's direction, and not its size. The other quantities are unchecked. No measured shift was compared for In. No measured shift was compared for V.", "limits": "There is no silicon channel, gate metal or fixed charge, and the layer was put at the interface by hand. The potentials have no explicit long-range electrostatics. PET-MAD's energies favour large dipoles more than r²SCAN's do, so it probably exaggerates differences between layers. The slab's free faces can set its gap. The melt's height is fixed by an assumed volume for each oxide, which the added thickness mostly repeats.", "note": "This is one small glass. Its step scatters from glass to glass by 0.6 to 1.2 V, depending on the layer, so only the mean of many is a prediction. A state's shares are as the DFT code divides it among the atoms, and another division would give other shares.", "zero_of_the_shifts": "The blank only adds HfO₂ to HfO₂, which should shift nothing, yet its vacuum step lies 0.26 ± 0.05 V from that of the stack with no layer, for an unknown cause. So the zero of these shifts is unsure by about that much, and those from the blank were mostly more negative than the measured ones. This layer's mean shift is negative from the blank and positive from the stack with no layer, so the calculation doesn't show which way it moves a threshold.", "threshold_shift_of_all_cells_V": {"mean": -0.093, "standard_error": 0.066, "cells": 123, "mean_from_the_stack_with_no_layer": 0.174}, "r2SCAN": {"vacuum_step_hafnia_less_silica_eV": -1.135, "slab_gap_eV": 2.162, "highest_filled_state_shares": {"Si": 0.01, "O": 0.96, "Hf": 0.03, "In": 0.01, "V": 0.0}, "lowest_empty_state_shares": {"Si": 0.0, "O": 0.22, "Hf": 0.03, "In": 0.0, "V": 0.75}, "threshold_shift_V": -0.84, "largest_force_left_eV_per_angstrom": 0.056, "dopants": {"In": {"effective_coordination_number": 4.62, "oxygen_bond_angstrom": 2.112, "share_of_its_oxygens_on_Si": 0.48, "share_of_its_oxygens_on_Hf": 0.56}, "V": {"effective_coordination_number": 4.47, "oxygen_bond_angstrom": 1.775, "share_of_its_oxygens_on_Si": 0.1, "share_of_its_oxygens_on_Hf": 0.6}}, "Si_O_Si_bridges": 40, "oxygens_on_one_Si": 17, "O_O_bonds": 0}, "structure_from_the_learned_potentials": {"cell_angstrom": [10.5, 10.5, 29.0], "elements": "Si Si O O O Si O Si Si O O Si O O Si O O O O O O Si O O Si Si Si Si O O O Si O O O O Si O Si O O O O O Si O O O Si O O Si O Si O O Si O O O Si O Si O O O O O Si O Si O O O O Hf O Hf O Hf O O Hf O Hf Hf O O Hf O O O Hf O Hf O Hf O O O Hf O Hf O Hf Hf O Hf O O O O O O O O O O O O Hf O O O O Hf Hf O O Hf O O O Hf Hf Hf O Hf O O Hf O O O O O O O In O V O V O In O O O In In O O O O In In", "tags": "0110110001000111101101101011110110011101111111001001001110100000110001002121111122221222211212122111112211122121112121212212121212222122211122111111111111111111111111", "positions_angstrom": [[5.265, 9.789, 6.125], [7.692, 5.644, 9.174], [0.253, 6.65, 14.328], [4.364, 3.748, 6.53], [8.717, 5.054, 10.31], [2.016, 3.942, 18.615], [2.082, 4.79, 7.18], [4.171, 7.804, 8.138], [0.012, 1.104, 6.852], [4.676, 1.477, 11.574], [4.382, 6.175, 7.858], [0.307, 8.926, 5.86], [2.952, 1.602, 7.335], [0.516, 7.852, 18.391], [9.057, 1.853, 12.04], [6.136, 2.173, 14.429], [5.693, 4.272, 12.878], [5.263, 8.869, 7.502], [0.768, 4.739, 11.249], [8.039, 2.873, 12.796], [6.665, 4.502, 8.65], [5.129, 8.012, 11.033], [1.803, 2.941, 9.057], [0.81, 10.486, 5.964], [6.248, 8.952, 15.049], [8.231, 9.89, 6.097], [3.655, 9.404, 13.179], [7.955, 7.881, 10.92], [7.587, 9.627, 14.381], [2.228, 2.557, 11.991], [0.596, 0.721, 8.35], [6.837, 3.448, 13.709], [1.255, 3.985, 13.875], [3.448, 6.298, 5.489], [4.139, 8.991, 5.199], [8.378, 0.456, 11.605], [3.121, 1.241, 11.511], [6.974, 2.497, 10.384], [2.056, 1.378, 8.668], [4.229, 9.164, 11.711], [9.066, 8.26, 9.762], [1.947, 6.947, 16.023], [6.986, 6.755, 10.151], [2.992, 1.505, 15.328], [10.072, 4.18, 10.274], [3.183, 5.003, 12.312], [1.498, 8.148, 5.069], [10.365, 4.466, 8.657], [1.818, 4.169, 12.348], [6.758, 9.815, 5.438], [2.825, 8.132, 7.28], [5.945, 3.382, 9.581], [8.307, 6.558, 7.95], [2.994, 7.885, 5.672], [4.261, 7.91, 9.695], [2.654, 0.713, 10.032], [4.74, 5.038, 11.852], [8.932, 0.849, 6.489], [9.826, 2.669, 10.837], [9.318, 9.075, 5.171], [3.603, 5.219, 6.75], [0.397, 2.699, 6.741], [4.455, 2.186, 7.136], [5.073, 0.924, 6.299], [4.858, 4.281, 10.422], [2.633, 8.212, 13.555], [5.297, 2.321, 8.535], [10.45, 8.149, 7.279], [1.056, 3.74, 7.85], [2.729, 0.261, 12.831], [9.045, 8.014, 8.108], [8.076, 9.159, 7.53], [2.084, 5.811, 23.871], [5.543, 4.233, 16.666], [9.08, 5.811, 23.868], [5.772, 8.633, 18.369], [1.763, 4.504, 20.248], [3.962, 6.237, 19.828], [7.458, 9.906, 18.452], [7.268, 0.836, 19.814], [9.073, 3.001, 23.927], [2.079, 0.56, 23.877], [0.331, 1.852, 23.505], [0.335, 0.599, 21.921], [5.514, 3.485, 18.631], [9.086, 9.69, 22.408], [9.085, 0.562, 23.879], [0.33, 3.325, 22.119], [3.832, 7.1, 23.503], [9.748, 3.325, 17.676], [5.652, 4.763, 20.239], [5.581, 8.25, 23.93], [7.398, 6.18, 19.785], [5.577, 0.56, 23.864], [8.924, 7.586, 14.449], [7.34, 0.593, 21.921], [2.083, 4.438, 22.4], [9.098, 4.707, 20.171], [7.084, 7.182, 17.903], [1.867, 2.189, 19.1], [1.861, 1.232, 17.029], [5.39, 9.978, 20.002], [9.077, 4.436, 22.401], [7.318, 5.847, 21.921], [9.323, 8.917, 18.292], [3.809, 0.79, 19.664], [4.314, 1.978, 17.864], [5.575, 4.44, 22.404], [2.084, 3.003, 23.928], [9.056, 7.306, 19.739], [2.082, 8.253, 23.929], [4.952, 9.386, 14.12], [2.064, 10.294, 20.348], [3.112, 10.293, 17.994], [7.336, 8.571, 22.118], [7.448, 4.516, 14.73], [5.577, 5.808, 23.882], [9.169, 8.818, 16.287], [3.82, 0.591, 21.916], [0.191, 0.073, 18.092], [5.583, 9.682, 22.4], [5.574, 3.001, 23.928], [0.278, 1.35, 15.751], [3.833, 8.567, 22.11], [10.41, 8.989, 14.022], [3.827, 1.851, 23.497], [0.481, 6.308, 19.808], [3.829, 3.315, 22.103], [5.727, 7.314, 20.093], [7.331, 7.1, 23.505], [0.335, 8.571, 22.108], [0.336, 5.848, 21.916], [7.324, 3.321, 22.109], [0.353, 0.844, 19.906], [0.335, 7.104, 23.499], [2.084, 9.689, 22.402], [3.836, 5.844, 21.919], [7.128, 5.636, 16.324], [2.248, 7.151, 20.136], [7.284, 2.301, 18.363], [7.327, 1.854, 23.499], [9.087, 8.25, 23.931], [1.893, 3.36, 16.983], [7.42, 4.73, 18.293], [6.771, 7.342, 15.058], [5.715, 9.321, 16.503], [5.078, 6.644, 11.875], [3.614, 4.51, 18.663], [0.64, 5.216, 15.982], [8.447, 7.561, 12.403], [8.703, 3.406, 18.867], [0.959, 5.22, 18.146], [1.364, 8.121, 14.753], [9.101, 2.065, 20.007], [4.72, 2.481, 15.82], [6.568, 8.908, 10.989], [1.727, 9.44, 15.819], [4.098, 7.462, 18.153], [9.376, 0.08, 14.966], [6.456, 0.666, 11.175], [5.495, 1.985, 20.11], [10.088, 1.315, 13.201], [9.222, 10.026, 20.255], [9.073, 6.024, 16.062], [2.326, 8.366, 17.654], [1.397, 1.867, 14.027]]}, "structure_after_r2SCAN": {"cell_angstrom": [10.5, 10.5, 29.0], "elements": "Si Si O O O Si O Si Si O O Si O O Si O O O O O O Si O O Si Si Si Si O O O Si O O O O Si O Si O O O O O Si O O O Si O O Si O Si O O Si O O O Si O Si O O O O O Si O Si O O O O Hf O Hf O Hf O O Hf O Hf Hf O O Hf O O O Hf O Hf O Hf O O O Hf O Hf O Hf Hf O Hf O O O O O O O O O O O O Hf O O O O Hf Hf O O Hf O O O Hf Hf Hf O Hf O O Hf O O O O O O O In O V O V O In O O O In In O O O O In In", "tags": "0110110001000111101101101011110110011101111111001001001110100000110001002121111122221222211212122111112211122121112121212212121212222122211122111111111111111111111111", "positions_angstrom": [[5.265, 9.789, 6.125], [7.65, 5.681, 9.165], [-0.005, 6.904, 14.372], [4.364, 3.748, 6.53], [8.692, 5.158, 10.304], [1.724, 4.595, 18.651], [2.082, 4.79, 7.18], [4.171, 7.804, 8.138], [0.012, 1.104, 6.852], [4.605, 1.558, 11.66], [4.382, 6.175, 7.858], [0.307, 8.926, 5.86], [2.952, 1.602, 7.335], [0.218, 8.467, 18.357], [8.959, 2.041, 12.054], [6.178, 2.454, 14.59], [5.622, 4.364, 12.865], [5.263, 8.869, 7.502], [0.766, 4.894, 11.124], [8.025, 3.104, 12.879], [6.665, 4.502, 8.65], [5.028, 8.107, 11.034], [1.806, 2.941, 9.047], [0.81, 10.486, 5.964], [6.06, 9.357, 15.0], [8.231, 9.89, 6.097], [3.464, 9.54, 13.141], [7.852, 7.951, 10.868], [7.398, 9.941, 14.26], [2.189, 2.699, 11.869], [0.596, 0.721, 8.35], [6.812, 3.71, 13.77], [1.172, 4.157, 13.709], [3.448, 6.298, 5.489], [4.139, 8.991, 5.199], [8.293, 0.624, 11.664], [3.052, 1.357, 11.494], [6.905, 2.557, 10.456], [2.056, 1.378, 8.668], [4.114, 9.237, 11.714], [9.02, 8.293, 9.758], [1.657, 7.346, 16.088], [6.917, 6.816, 10.088], [2.841, 1.997, 15.383], [10.04, 4.282, 10.256], [3.15, 5.144, 12.217], [1.498, 8.148, 5.069], [10.365, 4.466, 8.657], [1.786, 4.311, 12.237], [6.758, 9.815, 5.438], [2.825, 8.132, 7.28], [5.911, 3.413, 9.585], [8.307, 6.558, 7.95], [2.994, 7.885, 5.672], [4.176, 7.956, 9.692], [2.672, 0.74, 10.026], [4.708, 5.135, 11.808], [8.932, 0.849, 6.489], [9.761, 2.799, 10.847], [9.318, 9.075, 5.171], [3.603, 5.219, 6.75], [0.397, 2.699, 6.741], [4.455, 2.186, 7.136], [5.073, 0.924, 6.299], [4.83, 4.351, 10.389], [2.453, 8.347, 13.526], [5.297, 2.321, 8.535], [10.45, 8.149, 7.279], [1.056, 3.74, 7.85], [2.572, 0.404, 12.796], [9.045, 8.014, 8.108], [8.076, 9.159, 7.53], [1.781, 6.51, 23.866], [5.295, 4.667, 16.616], [8.777, 6.51, 23.863], [5.496, 9.22, 18.317], [1.581, 5.221, 20.283], [3.644, 6.883, 19.819], [7.165, 10.499, 18.465], [6.979, 1.452, 19.801], [8.77, 3.7, 23.922], [1.776, 1.259, 23.872], [0.028, 2.551, 23.5], [0.032, 1.298, 21.916], [5.178, 4.098, 18.643], [8.783, 10.388, 22.403], [8.782, 1.261, 23.874], [0.027, 4.024, 22.114], [3.529, 7.799, 23.498], [9.379, 3.97, 17.595], [5.327, 5.419, 20.227], [5.278, 8.949, 23.925], [7.08, 6.814, 19.758], [5.274, 1.259, 23.859], [8.69, 7.907, 14.401], [7.036, 1.292, 21.916], [1.78, 5.137, 22.395], [8.775, 5.348, 20.145], [6.716, 7.703, 17.865], [1.537, 2.894, 19.132], [1.628, 1.911, 17.042], [5.101, 10.615, 19.981], [8.774, 5.135, 22.396], [7.015, 6.546, 21.916], [9.062, 9.579, 18.28], [3.528, 1.385, 19.67], [3.962, 2.575, 17.88], [5.272, 5.139, 22.399], [1.781, 3.701, 23.923], [8.736, 7.963, 19.71], [1.779, 8.952, 23.924], [4.723, 9.673, 14.108], [1.761, 10.966, 20.346], [2.79, 10.904, 17.981], [7.033, 9.27, 22.113], [7.309, 4.903, 14.725], [5.274, 6.507, 23.877], [8.899, 9.373, 16.31], [3.517, 1.29, 21.911], [-0.08, 0.714, 18.101], [5.28, 10.381, 22.395], [5.271, 3.7, 23.923], [0.148, 1.747, 15.709], [3.53, 9.266, 22.106], [10.181, 9.244, 14.006], [3.524, 2.55, 23.492], [0.173, 6.992, 19.816], [3.526, 4.014, 22.098], [5.422, 7.965, 20.08], [7.028, 7.799, 23.5], [0.032, 9.27, 22.103], [0.033, 6.547, 21.911], [7.021, 4.02, 22.104], [0.059, 1.513, 19.901], [0.032, 7.803, 23.494], [1.78, 10.387, 22.397], [3.533, 6.543, 21.914], [6.834, 6.081, 16.282], [1.95, 7.848, 20.09], [6.97, 2.898, 18.353], [7.024, 2.553, 23.494], [8.784, 8.949, 23.926], [1.558, 4.012, 16.99], [7.073, 5.306, 18.303], [6.512, 7.74, 15.044], [5.572, 9.873, 16.431], [5.075, 6.736, 11.861], [3.317, 5.161, 18.605], [0.286, 5.661, 16.111], [8.282, 7.69, 12.381], [8.377, 4.035, 18.836], [0.598, 5.802, 18.239], [1.165, 8.4, 14.726], [8.804, 2.725, 19.982], [4.646, 2.819, 15.842], [6.469, 8.991, 10.926], [1.554, 9.787, 15.651], [3.804, 8.082, 18.112], [9.224, 0.436, 14.907], [6.368, 0.734, 11.273], [5.187, 2.631, 20.11], [10.027, 1.491, 13.169], [8.918, 10.712, 20.256], [8.761, 6.53, 16.12], [2.029, 8.963, 17.611], [1.319, 2.093, 13.967]]}, "run_times": ["melt and quench of 2 cells with the learned potential PET-MAD, 64 runs (166 atoms): 2,128 to 5,548 s each on 4 vCPUs (AMD EPYC, Intel Xeon).", "r²SCAN relaxation, 127 runs (166 atoms): 118 to 1,987 s each on 16 vCPUs (AMD EPYC, Intel Xeon).", "HSE06 single point, 4 runs (166 atoms): 522 to 996 s each on 16 vCPUs (AMD EPYC, Intel Xeon)."]}